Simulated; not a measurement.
{"formula": "RbSrRhF6", "space_group": "Imma", "property": "orbital make-up of the electronic states", "method": {"name": "r²SCAN, with Löwdin's projections of the states", "program": "our DFT code", "known_error": "In our tests on 61 crystals, our DFT code and VASP agreed within 0.05 eV on a centre and 1 point on a share nine times in ten, but another choice of orbitals often changes a share by 10 to 60% of itself, and typically moves a centre by 0.1 eV, or by 0.3 for an early metal's d and 0.7 for a metal's p."}, "notes": ["Our DFT code projects the states on free atoms' orbitals, made orthogonal by Löwdin's method, and our own script averages over energy, so counts and shares are approximate.", "A shell's centre is the mean energy of the middle 80% of its filled states, over all its element's atoms, and its marks are the means around their 10% and 90% points. Its count includes its share of the bonds, so a formally empty shell has one too.", "What a shell has below the lowest energy that is counted, as in the 2s bands of N, O and F, is left out, so its count can be short.", "Energies are from the valence-band top, and states are counted down to −12 eV, or −17 for Rb 4p. A shell may have gaps between its marks, so its centre is a mean and needn't be a level. Weight in a distant band can pull a mark far out, and the centre too.", "The shares of the highest filled and the lowest empty state are means over any states that are degenerate with them. Those within 0.3 eV can differ, since a flatter band nearby can outweigh that state.", "The rest of the states lies in shells that aren't named, such as most elements' outer s, or in no orbital, as between the atoms. Most metals' empty p shells aren't projected on, so their neighbours' counts and shares take in part of that weight.", "The empty d shell of Sr is projected on for the shares, and not for the counts.", "The d shell of Sr is wide enough to take in part of the neighbours' states, so its weight in the filled states can be too high.", "These states are calculated without spin–orbit coupling, which would split Rb 4p.", "The remaining notes are on the crystal's structure and ground state.", "In our tests on compounds of Rh, Ir, Pd, Pt or Au with oxygen or a halogen, the gap in r²SCAN was typically 30 to 50% narrower than HSE06's, which may itself be too wide."], "structure": {"cell": {"a": 7.366, "b": 8.04, "c": 10.269}, "sites": [["Rb", "4e", 0, 0.25, 0.5958], ["Sr", "4a", 0, 0, 0], ["Rh", "4c", 0.25, 0.25, 0.25], ["F", "4e", 0, 0.25, 0.1757], ["F", "4e", 0, 0.25, 0.8785], ["F", "16j", 0.2111, 0.0763, 0.3827]], "relaxed_in": "r²SCAN", "starting_structure": "a calculated one from the Alexandria database"}, "values": {"filled_shells": {"Rb 4p": {"electrons_per_atom": 6.0, "centre_eV": -8.92, "lower_mark_eV": -9.0, "upper_mark_eV": -8.8}, "Rh 4d": {"electrons_per_atom": 7.1, "centre_eV": -1.96, "lower_mark_eV": -6.2, "upper_mark_eV": 0.0}, "F 2p": {"electrons_per_atom": 5.7, "centre_eV": -3.85, "lower_mark_eV": -6.3, "upper_mark_eV": -2.2}}, "shares_within_0.3_eV_of_the_valence_band_top_percent": {"Rh 4d": 71, "F 2p": 27, "the rest": 1}, "shares_within_0.3_eV_of_the_conduction_band_bottom_percent": {"Rh 4d": 72, "F 2p": 19, "Sr 4d": 1, "the rest": 8}, "shares_of_the_highest_filled_state_percent": {"Rh 4d": 71, "F 2p": 28, "the rest": 1}, "shares_of_the_lowest_empty_state_percent": {"Rh 4d": 73, "F 2p": 16, "Sr 4d": 2, "the rest": 9}}, "ground_state": {"method": "r²SCAN", "program": "our DFT code", "energy_above_hull_meV_per_atom": 34, "magnetic_order": "none"}, "notes_on_the_results": {"notes": ["The highest energy at which Rb 4p holds most of the states is −8.82 eV, and the next band begins 0.40 eV above that."]}, "run_times": {"this_property": ["Our DFT code, r²SCAN single point with density of states, 2 runs (18 atoms, 5×5×5 k-mesh, 10×10×10 k-mesh for the density of states): 55 to 69 s each on 16 vCPUs (Intel Xeon).", "Of these, the runs added for the analysis of the shells (methods run: r²SCAN) used 15 vCPU-minutes.", "Of these, the runs added for the analysis of the band edges (methods run: r²SCAN) used 18 vCPU-minutes.", "A calculation may also rest on runs that weren't added for it."]}}